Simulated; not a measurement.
{"formula": "TaMnGe", "space_group": "P-62m", "property": "Bader charges", "method": {"name": "r²SCAN, with Bader's analysis of the density", "program": "our DFT code", "known_error": "In our tests on over 100 crystals, our DFT code's and VASP's mean charges of an element differed by 0.01 e in the median, and by about 0.3 e at most, in perchlorates, where our DFT code's match a calculation with all the electrons."}, "notes": ["Sites are numbered by element in the order of the structure's list, and are given only where an element's atoms differ by 0.05 e or more.", "A Bader charge is not an oxidation state: in a salt it's usually smaller, and in an alloy it also counts how the atoms share the space.", "Our own script averages the atoms' charges, and gives any maximum of the density on a bond between two like atoms of a non-metal or metalloid to those atoms.", "Electrons between the atoms, as in an electride, count as an atom's unless the density has a maximum there.", "The values leave out spin–orbit coupling.", "The remaining notes are on the crystal's structure and ground state.", "A non-collinear magnetic order, of which none was calculated, may be lower.", "r²SCAN can give a metal moments that are too large, or that the real one lacks, and can choose the wrong order.", "r²SCAN's large moments on Mn made several metals' volumes over 5% too large in our tests."], "caution": "The crystal's structure or ground state is in some doubt; see the notes after the results.", "structure": {"cell": {"a": 6.597, "c": 3.576}, "sites": [["Ta", "3f", 0.4117, 0, 0], ["Mn", "3g", 0.7469, 0, 0.5], ["Ge", "1a", 0, 0, 0], ["Ge", "2d", "1/3", "2/3", 0.5]], "relaxed_in": "r²SCAN", "starting_structure": "a calculated one from the Materials Project"}, "values": {"mean_charges_e": {"Ta": 1.0, "Mn": 0.25, "Ge": -1.25}, "charges_of_unlike_sites_e": {"Ge1": -1.1, "Ge2": -1.33}, "mean_basin_volumes_Å3": {"Ta": 15.4, "Mn": 12.0, "Ge": 17.5}}, "ground_state": {"method": "r²SCAN", "program": "our DFT code", "energy_above_hull_meV_per_atom": 0, "magnetic_order": "ferrimagnetic", "kind_of_order_is_decided_in_this_method": false}, "notes_on_the_results": {"notes": ["The remaining notes are on the crystal's structure and ground state.", "The magnetic order is undecided, since most of the net moment is that of Mn spins, alone or in chains or layers, on which the other spins' couplings largely cancel, and no order was obtained that differs only in that these alternate.", "In its magnetic order, a distortion shifts atoms by up to 0.02 Å, which is averaged out in the structure that is given."]}, "run_times": {"this_property": ["Our DFT code, r²SCAN single point with Bader charges (9 atoms, 896 k-points, spin-polarised): 1.9 min on 16 vCPUs (Intel Xeon)."]}}